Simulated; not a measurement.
{"formula": "PtSi3P2", "space_group": "P1", "property": "effective masses", "method": {"name": "r²SCAN without spin–orbit coupling or phonons, as the bare bands' conductivity masses, averaged over each edge's carriers at 300 K", "program": "The DFT code and BoltzTraP2 26.3.1", "known_error": "In our tests against HSE06 with spin–orbit coupling, r²SCAN's mean masses were 8% off for the electrons of 12 semiconductors and 13% off for the holes of nine, which were mostly too light."}, "notes": ["A carrier's mass is the harmonic mean over directions.", "The distance to the next band is the least at one k-point, among the states within 0.1 eV of the edge.", "Spin–orbit coupling on its heavy atoms can change the masses markedly.", "Coordinates of k are in the reciprocal axes of the conventional cell."], "values": {"electron_mass_mₑ": 0.26, "electron_masses_by_direction_mₑ": {"at 43° from b": 0.14, "at 36° from the normal to the ab plane": 0.26, "at 37° from the normal to the ac plane": 1.6}, "electron_density_of_states_mass_mₑ": 0.37, "effective_density_of_conduction_states_at_300_K_per_cm3": 5.7e+18, "conduction_bottom_at": "Γ", "distance_to_the_next_conduction_band_eV": 0.69, "hole_mass_mₑ": 0.36, "hole_masses_by_direction_mₑ": {"at 43° from the normal to the bc plane": 0.19, "at 4° from b": 0.56, "at 43° from c": 0.69}, "hole_density_of_states_mass_mₑ": 0.65, "effective_density_of_valence_states_at_300_K_per_cm3": 1.3e+19, "valence_top_at": "near k = (0.39, −0.62, 0.21)", "distance_to_the_next_valence_band_eV": 0.22}, "structure": {"cell": {"a": 4.867, "b": 5.502, "c": 8.104, "alpha": 91.51, "beta": 93.48, "gamma": 108.03}, "sites": [["Pt", "1a", 0, 0, 0], ["Pt", "1a", 0.1471, 0.283, 0.442], ["Si", "1a", 0.2045, 0.7375, 0.8379], ["Si", "1a", 0.3245, 0.0389, 0.2457], ["Si", "1a", 0.5012, 0.3093, 0.6743], ["Si", "1a", 0.7083, 0.6156, 0.1107], ["Si", "1a", 0.8134, 0.2471, 0.1961], ["Si", "1a", 0.8156, 0.8932, 0.5152], ["P", "1a", 0.339, 0.403, 0.9204], ["P", "1a", 0.4431, 0.682, 0.3273], ["P", "1a", 0.6424, 0.9779, 0.7593], ["P", "1a", 0.9427, 0.5555, 0.6046]], "relaxed_in": "r²SCAN", "starting_structure": "a calculated one from the Materials Project"}, "ground_state": {"method": "r²SCAN", "program": "dft", "energy_above_hull_meV_per_atom": 0, "magnetic_order": "none"}, "notes_on_the_results": {"notes": ["The remaining notes are on the crystal's structure and ground state.", "At its size, the gap in r²SCAN is typically 20 to 40% too narrow, by our tests, and can be under half the real one."]}, "run_times": {"this_property": ["r²SCAN single point with band energies, 5 runs (12 atoms, 120 k-points): from 14 s (bands at 263 k-points) to 43 s (bands at 320 k-points) on 16 vCPUs (AMD EPYC), summing to 2.2 min.", "r²SCAN single point with band energies (12 atoms, 120 k-points, bands at 1 k-point): 19 s on 4 vCPUs (AMD EPYC).", "BoltzTraP2, band interpolation and Boltzmann transport (12 atoms, 3 bands, 657 irreducible k-points): 11 s on 4 vCPUs (AMD EPYC).", "Together these used 37 vCPU-minutes."]}}